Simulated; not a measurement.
{"formula": "BaPt3In2", "space_group": "P6/mmm", "property": "optical response and colour of a metal", "method": {"name": "r²SCAN", "program": "dft", "known_error": "In our tests on 21 metals, its reflectance near 633 nm missed the measured one by 4 percentage points in the median, but by 19 to 28 in copper, TiN and AuAl₂, and in an earlier test by 38 in VN."}, "notes": ["The spectrum is that of independent particles, without local fields or spin–orbit coupling. The free electrons' damping isn't calculated, but taken as 0.1 eV. The transitions between bands are smeared by 0.1 eV, and their lifetimes, which would smooth peaks and dips, are left out.", "A reflectance is a flat surface's at normal incidence, and the colour is that of its mirror reflection in daylight. They and ε are means over polarisations. The film is free-standing and has that mean ε, and the sunlight is AM1.5G. The sphere is far smaller than the wavelength, and a value for a range is a mean over photon energy.", "The lowest plasmon is taken as the first energy at which ε₁ rises through zero with an ε₂ under 2, or under 5 if that zero is sharp. The strongest peak of energy loss can lie far higher. Over 8 eV ε₁ often grazes zero, so the plasmon can be many eV wide, and another zero could have counted. Its energy hasn't been tested against measurement."], "values": {"unscreened_plasma_energy_of_free_electrons_eV": 5.17, "least_unscreened_plasma_energy_over_polarisations_eV": 3.14, "polarisation_of_plasmon_and_onset": "along c", "lowest_plasmon_eV": 11.14, "interband_onset_eV": null, "reflectance_percent": {"450 nm": 48, "550 nm": 64, "633 nm": 69, "650 nm": 69}, "permittivity_at_633_nm": {"ε1": -9.9, "ε2": 12}, "interband_ε2": {"0.5 eV": 28, "0.75 eV": 38, "1 eV": 47, "1.25 eV": 31, "1.5 eV": 20, "2 eV": 12, "3 eV": 5.4, "5 eV": 6.8}, "plasmonic_quality_−ε1/ε2_at_633_nm": 0.8, "colour_CIELAB": {"L*": 84, "a*": -2, "b*": 14, "C*": 14}, "sunlight_absorbed_by_an_opaque_piece_percent": 35, "daylight_through_a_10_nm_film_percent": 38, "width_of_hyperbolic_range_eV": 0.0, "absorption_of_a_small_sphere_in_water_um2_per_um3": {"400 to 700 nm": 29, "700 to 1350 nm": 3.8}, "mean_interband_ε2_from_800_to_2500_nm": 34}, "structure": {"cell": {"a": 5.934, "c": 4.273}, "sites": [["Ba", "1a", 0, 0, 0], ["Pt", "3g", 0.5, 0, 0.5], ["In", "2c", "1/3", "2/3", 0]], "relaxed_in": "r²SCAN", "starting_structure": "a calculated one from the Alexandria database"}, "ground_state": {"method": "r²SCAN", "program": "dft", "energy_above_hull_meV_per_atom": 6, "magnetic_order": "none"}, "notes_on_the_results": {"notes": ["The free electrons' plasma energy is 5.17 eV (3.1 across c and 7.8 along c). The plasmon is given for light polarised along c, where the crystal conducts best. That polarisation's ε₁ first rises through zero at 3.54 eV, but with an ε₂ of 4.2 that is too damped to count as a plasmon. With such a loss a zero counts only if its width is under a fifth of its energy, and this one's width is 1.16 eV. The lowest zero that is sharp, or has little loss, is the plasmon at 11.14 eV.", "Up to 8 eV, the mean ε₂ of the transitions between bands has local peaks of 47 at 1.0 eV and 7.4 at 3.8 eV. For light polarised along c, the ε₂ of the transitions between bands is already over 1 at 0.3 eV, the lowest energy that is looked at, so no onset is given. A clear window, in which it stays under 1 just above the plasmon, is looked for only where the plasmon lies under 5 eV.", "At 633 nm, by axis, ε is −5.3 + 17i across c and −19 + 4.3i along c. Depending on the polarisation, it reflects 58% across c and 91% along c, a contrast of 33 points.", "Between 0.5 and 5 eV, a small sphere of it in water absorbs with its most prominent peak at 2.95 eV, where its cross-section for each volume is 52 μm² per μm³ and ε is −3.6 + 3.8i for the polarisation that absorbs most. The sphere's plasmon needs ε₁ near −3.5 and a small ε₂.", "From 5.06 eV to 6.49 eV, ε₁ is negative for one polarisation and positive for another, and that is the widest of several such stretches. But to count as hyperbolic it has to be larger in size than ε₂ in both, and no such range is 0.05 eV wide. Within that stretch it comes nearest at 6.32 eV, where ε is 0.85 + 5.7i across c and −0.89 + 3.5i along c."]}, "run_times": {"this_property": ["r²SCAN single point with independent-particle optics (6 atoms, 640 k-points, 105 bands, k·p interpolation between the k-points): 57 s on 4 vCPUs (AMD EPYC)."]}}